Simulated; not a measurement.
{"formula": "Cr2IrB2", "space_group": "Cmcm", "property": "magnetic ground state among collinear orders", "method": {"name": "r²SCAN", "program": "dft", "known_error": "On metals of V to Ni other than oxides and halides in our tests, it told rightly whether a magnet has a net moment or is an antiferromagnet in 82 of 96, made strong magnets' net moments 14% too large on average, and gave moments to 13 of 22 that have no magnetic order. Its competing phases and elements may have used one too. Put on one zero, their energies agreed within 0.13 meV per atom in nine of ten, but about one magnetic run in fifty ended in another state."}, "notes": ["The moments are spins alone, and a site's is that within a sphere whose radius is about 0.4 of its atom's shortest bond.", "A label such as Cr1 counts that element's sites, in the structure's order.", "The values with spin–orbit coupling rest on a further run, with no atom moved and the spins started along c. All the others leave it out.", "r²SCAN puts the magnetic metals Cr, Fe and Co too low in energy beside many of their compounds, so one that has been made can seem unstable, most of all where that element is among its competing phases.", "r²SCAN can give a metal moments that are too large, or that the real one lacks, and can choose the wrong order."], "caution": "Some of these results are doubtful; see the notes after them.", "structure": {"cell": {"a": 2.948, "b": 10.011, "c": 13.476}, "sites": [["Cr", "4c", 0, 0.0072, 0.25], ["Cr", "4c", 0, 0.7376, 0.25], ["Cr", "8f", 0, 0.17, 0.5578], ["Ir", "8f", 0, 0.4406, 0.5922], ["B", "8f", 0, 0.2023, 0.1326], ["B", "8f", 0, 0.367, 0.1804]], "relaxed_in": "r²SCAN", "starting_structure": "a calculated one from the Materials Project"}, "values": {"magnetic_order": "antiferromagnetic", "kind_of_order_is_decided_in_this_method": true, "net_moment_μB_per_formula_unit": 0.0, "site_moments_μB": {"Cr1": [2.25, -2.25], "Cr2": [0.14, -0.14], "Cr3": [1.96, -1.96], "Ir": [0.16, -0.16], "B2": [0.07, -0.07]}, "with_spin_orbit": {"sizes_of_spin_moments_μB": {"Cr": {"from": 0.14, "to": 2.24}, "Ir": 0.15}}, "without_it_on_the_same_k_points": {"sizes_of_spin_moments_μB": {"Cr": {"from": 0.15, "to": 2.25}, "Ir": 0.16}}, "list_of_orders": [{"order": "spins opposed in half of the Cr3–Cr3 pairs at 2.75 Å, all of the Cr1–Cr3 pairs at 3.13 Å, none of the Cr1–Cr1 pairs at 6.70 Å and half at 6.72 Å", "energy_meV_per_magnetic_atom": -79}, {"order": "the ground state's order (spins opposed in all of the Cr3–Cr3 pairs at 2.75 Å, none of the Cr1–Cr3 pairs at 3.13 Å, none of the Cr1–Cr1 pairs at 6.70 Å and all at 6.72 Å)", "energy_meV_per_magnetic_atom": -78}, {"order": "spins opposed in all of the Cr1–Cr2 pairs at 2.71 Å, all of the Cr3–Cr3 pairs at 2.75 Å, all of the Cr1–Cr3 pairs at 3.13 Å, none of the Cr1–Cr1 pairs at 6.70 Å and all at 6.72 Å", "energy_meV_per_magnetic_atom": -40}, {"order": "parallel spins on Cr1 and Cr3 with Cr2 opposed", "energy_meV_per_magnetic_atom": 0}]}, "ground_state": {"method": "r²SCAN", "program": "dft", "energy_above_hull_meV_per_atom": 2}, "notes_on_the_results": {"notes": ["By their coarse meshes of k-points, the list's energies can be several meV off.", "Spins are opposed in all of the Cr3–Cr3 pairs at 2.68 Å and in none of the Cr1–Cr1 pairs at 2.95 Å. The spins form (010) layers 1.7 Å apart, three up and three down.", "This is the lowest state found from 67 collinear starts. The list's distances and energies, per magnetic atom, are from rougher runs with fewer k-points, on the structure relaxed from parallel spins. With the two compared states relaxed and with the full k-points, this state lies 110 meV per magnetic atom below the state whose large Cr spins are parallel. The order that is lowest in the list has no final run to set against this one, so the pattern of the opposed spins is in doubt. The list leaves out further states, from −38 up. The atoms that count as magnetic here are 3/4 of the Cr.", "By our own fit to the orders' energies, the couplings compete. So a non-collinear order, which this search leaves out, may be lower."]}}